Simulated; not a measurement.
{"formula": "KTaSe3", "space_group": "P6_3mc", "property": "electric field gradients and quadrupole couplings", "method": {"name": "r²SCAN+rVV10", "program": "dft", "known_error": "In our tests on 74 crystals, 83 quadrupole couplings of various elements lay typically 10% from the measured ones, and within 25% four times in five, though small ones can be far off."}, "notes": ["The gradients are for atoms at rest. Vzz is the tensor's principal value of largest size. A coupling is the size of eQVzz/h, for the isotope's tabulated quadrupole moment Q (Stone, IAEA, INDC(NDS)-0833, 2021).", "Spin–orbit coupling is left out, which can move the gradients at and beside Ta. In our tests it moved some heavy elements' by next to nothing, and Bi's in Bi₂Se₃ by over half."], "caution": "Some of these results are doubtful; see the notes after them.", "structure": {"cell": {"a": 7.238, "c": 6.094}, "sites": [["K", "2b", "1/3", "2/3", 0], ["Ta", "2a", 0, 0, 0.201], ["Se", "6c", 0.167, 0.833, 0.4899]], "relaxed_in": "r²SCAN+rVV10", "starting_structure": "a calculated one, made by putting other elements into a structure from the Materials Project or the Crystallography Open Database and relaxing it with the learned potential PET-OMat"}, "values": {"sites": {"K": {"Vzz_1e21_V_per_m2": 0.8, "asymmetry": 0.0, "Vzz_axis": "along c", "isotope": "39K", "quadrupole_coupling_size_MHz": 1.17, "highest_NQR_line_MHz": 0.584}, "Ta": {"Vzz_1e21_V_per_m2": -9.38, "asymmetry": 0.0, "isotope": "181Ta", "quadrupole_coupling_size_MHz": 719, "highest_NQR_line_MHz": 154}, "Se": {"Vzz_1e21_V_per_m2": 13.0, "asymmetry": 0.57}}}, "ground_state": {"method": "r²SCAN+rVV10", "program": "dft", "energy_above_hull_meV_per_atom": 21, "magnetic_order": "none"}, "notes_on_the_results": {"notes": ["At Ta and Se, a coarser mesh of k-points may change the gradient by up to a quarter, or by 0.04 × 10²¹ V/m² where it is small.", "The remaining notes are on the crystal's structure and ground state.", "The crystal lies 21 meV per atom above another structure of this formula, one from our own calculations in space group Pnma.", "The ground state's bands, in r²SCAN+rVV10, touch or overlap only slightly, and that functional can close a real gap."]}, "run_times": {"this_property": ["r²SCAN+rVV10 single point with electric field gradients, 2 runs (10 atoms): 12 s (891 k-points) and 21 s (2,016 k-points) on 16 vCPUs."]}}